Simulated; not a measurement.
{"formula": "CaMg30ZnO32", "space_group": "P4/mmm", "property": "Bader charges", "method": {"name": "r²SCAN, with Bader's analysis of the density", "program": "our DFT code", "known_error": "In our tests on over 100 crystals, our DFT code's and VASP's mean charges of an element differed by 0.01 e in the median, and by about 0.3 e at most, in perchlorates, where our DFT code's match a calculation with all the electrons."}, "notes": ["Sites are numbered by element in the order of the structure's list, and are given only where an element's atoms differ by 0.05 e or more.", "A Bader charge is not an oxidation state: in a salt it's usually smaller, and in an alloy it also counts how the atoms share the space.", "Our own script averages the atoms' charges, and gives any maximum of the density on a bond between two like atoms of a non-metal or metalloid to those atoms.", "The remaining notes are on the crystal's structure and ground state.", "The gap in r²SCAN is typically 20 to 30% too narrow, by our tests."], "structure": {"cell": {"a": 8.467, "c": 8.448}, "sites": [["Ca", "1a", 0, 0, 0], ["Mg", "1c", 0.5, 0.5, 0], ["Mg", "1d", 0.5, 0.5, 0.5], ["Mg", "2e", 0, 0.5, 0.5], ["Mg", "2f", 0, 0.5, 0], ["Mg", "4j", 0.253, 0.253, 0], ["Mg", "4k", 0.2502, 0.2502, 0.5], ["Mg", "8s", 0.2535, 0, 0.2533], ["Mg", "8t", 0.2503, 0.5, 0.2504], ["Zn", "1b", 0, 0, 0.5], ["O", "2g", 0, 0, 0.2619], ["O", "2h", 0.5, 0.5, 0.2504], ["O", "4i", 0, 0.5, 0.2516], ["O", "4l", 0.2624, 0, 0], ["O", "4m", 0.2563, 0, 0.5], ["O", "4n", 0.2522, 0.5, 0], ["O", "4o", 0.251, 0.5, 0.5], ["O", "8r", 0.2497, 0.2497, 0.2501]], "relaxed_in": "r²SCAN", "starting_structure": "a calculated one from the Materials Project"}, "values": {"mean_charges_e": {"Ca": 1.47, "Mg": 1.74, "Zn": 1.3, "O": -1.72}, "charges_of_unlike_sites_e": {"O1": -1.61, "O2": -1.74, "O3": -1.74, "O4": -1.7, "O5": -1.68, "O6": -1.74, "O7": -1.74, "O8": -1.74}, "mean_basin_volumes_Å3": {"Ca": 9.8, "Mg": 4.5, "Zn": 8.4, "O": 14.1}}, "ground_state": {"method": "r²SCAN", "program": "our DFT code", "energy_above_hull_meV_per_atom": 19, "magnetic_order": "none"}, "run_times": {"this_property": ["Our DFT code, r²SCAN single point with Bader charges (64 atoms, 5×5×5 k-mesh): 60 s on 16 vCPUs (Intel Xeon)."]}}